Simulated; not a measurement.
{"formula": "Ag5Se", "space_group": "P-62m", "property": "optical response and colour of a metal", "method": {"name": "r²SCAN", "program": "dft", "known_error": "In our tests on 21 metals, its reflectance near 633 nm missed the measured one by 4 percentage points in the median, but by 19 to 28 in copper, TiN and AuAl₂, and in an earlier test by 38 in VN."}, "notes": ["The spectrum is that of independent particles, without local fields or spin–orbit coupling. The free electrons' damping isn't calculated, but taken as 0.1 eV. The transitions between bands are smeared by 0.1 eV, and their lifetimes, which would smooth peaks and dips, are left out.", "A reflectance is a flat surface's at normal incidence, and the colour is that of its mirror reflection in daylight. They and ε are means over polarisations. The film is free-standing and has that mean ε, and the sunlight is AM1.5G. The sphere is far smaller than the wavelength, and a value for a range is a mean over photon energy. The dip is the lowest clear local minimum from 390 to 750 nm, and its place is only rough.", "r²SCAN puts the filled d bands of Ag too high, so any transitions from them begin too low, in a true metal by some tenths of an eV.", "The lowest plasmon is taken as the first energy at which ε₁ rises through zero with an ε₂ under 2, or under 5 if that zero is sharp. The strongest peak of energy loss can lie far higher. Over 8 eV ε₁ often grazes zero, so the plasmon can be many eV wide, and another zero could have counted. Its energy hasn't been tested against measurement."], "caution": "The crystal's structure or ground state is in some doubt; see the notes after the results.", "structure": {"cell": {"a": 5.117, "c": 4.78}, "sites": [["Ag", "2c", "1/3", "2/3", 0], ["Ag", "3g", 0.3436, 0, 0.5], ["Se", "1a", 0, 0, 0]], "relaxed_in": "r²SCAN", "starting_structure": "a calculated one from the Alexandria database"}, "values": {"unscreened_plasma_energy_of_free_electrons_eV": 3.88, "least_unscreened_plasma_energy_over_polarisations_eV": 3.35, "polarisation_of_plasmon_and_onset": "along c", "lowest_plasmon_eV": 9.78, "interband_onset_eV": null, "reflectance_percent": {"450 nm": 47, "550 nm": 49, "633 nm": 48, "650 nm": 48}, "permittivity_at_633_nm": {"ε1": 2.0, "ε2": 16}, "dip_in_reflectance": {"wavelength_nm": 480, "reflectance_percent": 44}, "interband_ε2": {"0.5 eV": 22, "0.75 eV": 24, "1 eV": 23, "1.25 eV": 24, "1.5 eV": 19, "2 eV": 15, "3 eV": 11, "5 eV": 6.4}, "colour_CIELAB": {"L*": 75, "a*": 0, "b*": 2, "C*": 2}, "sunlight_absorbed_by_an_opaque_piece_percent": 48, "daylight_through_a_10_nm_film_percent": 29, "width_of_hyperbolic_range_eV": 0.0, "absorption_of_a_small_sphere_in_water_um2_per_um3": {"400 to 700 nm": 17, "700 to 1350 nm": 6.3}, "mean_interband_ε2_from_800_to_2500_nm": 23}, "ground_state": {"method": "r²SCAN", "program": "dft", "energy_above_hull_meV_per_atom": 78, "magnetic_order": "none"}, "notes_on_the_results": {"notes": ["The free electrons' plasma energy is 3.88 eV (3.4 across c and 4.8 along c). The plasmon is given for light polarised along c, where the crystal conducts best. That polarisation's ε₁ first rises through zero at 4.52 eV, but with an ε₂ of 6.9 that is too damped to count as a plasmon. The lowest zero that is sharp, or has little loss, is the plasmon at 9.78 eV.", "Up to 8 eV, the mean ε₂ of the transitions between bands has local peaks of 24 at 0.7 eV and 12 at 4.1 eV. For light polarised along c, the ε₂ of the transitions between bands is already over 1 at 0.3 eV, the lowest energy that is looked at, so no onset is given. A clear window, in which it stays under 1 just above the plasmon, is looked for only where the plasmon lies under 5 eV.", "At 633 nm, by axis, ε is 3.9 + 15i across c and −1.8 + 17i along c. Depending on the polarisation, it reflects 45% across c and 53% along c, a contrast of 8 points.", "The absorption of a small sphere of it in water has no strong, clear peak between 0.5 and 5 eV, but rises to 80 μm² per μm³ by 5 eV. The sphere's plasmon needs ε₁ near −3.5 and a small ε₂.", "From 0.58 eV to 2.79 eV, ε₁ is negative for one polarisation and positive for another, and that is the widest of several such stretches. But to count as hyperbolic it has to be larger in size than ε₂ in both, and no such range is 0.05 eV wide. Within that stretch it comes nearest at 0.98 eV, where ε is 8.8 + 26i across c and −7.9 + 22i along c.", "The remaining notes are on the crystal's structure and ground state.", "Another structure of this formula, one from Alexandria in space group Cmmm, lies 32 meV per atom below the crystal."]}, "run_times": {"this_property": ["r²SCAN single point with independent-particle optics (6 atoms, 9×9×9 k-mesh, 89 bands, k·p interpolation between the k-points): 1.7 min on 4 vCPUs (Intel Xeon)."]}}